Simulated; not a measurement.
{"formula": "V4Cr3Ir", "space_group": "P4/mmm", "property": "orbital make-up of the electronic states", "method": {"name": "r²SCAN, with Löwdin's projections of the states", "program": "our DFT code", "known_error": "In our tests on 61 crystals, our DFT code and VASP agreed within 0.05 eV on a centre and 1 point on a share nine times in ten, but another choice of orbitals often changes a share by 10 to 60% of itself, and typically moves a centre by 0.1 eV, or by 0.3 for an early metal's d and 0.7 for a metal's p."}, "notes": ["Our DFT code projects the states on free atoms' orbitals, made orthogonal by Löwdin's method, and our own script averages over energy, so counts and shares are approximate.", "A shell's centre is the mean energy of the middle 80% of its filled states, over all its element's atoms, and its marks are the means around their 10% and 90% points. Its count includes its share of the bonds, so a formally empty shell has one too.", "Energies are from the Fermi level, and states are counted down to −12 eV, or −17 for V 3d and Cr 3d. A shell may have gaps between its marks, so its centre is a mean and needn't be a level. Weight in a distant band can pull a mark far out, and the centre too.", "Densities of states are of both spins, and are converged to about 5%, except beside narrow peaks and in dips. Those at the Fermi level are averaged over about 0.1 eV, so beside a steep edge they take in its tail.", "The rest of the states lies in shells that aren't named, such as most elements' outer s, or in no orbital, as between the atoms. Most metals' empty p shells aren't projected on, so their neighbours' counts and shares take in part of that weight.", "These states are calculated without spin–orbit coupling, which would split Ir 5d.", "The remaining notes are on the crystal's structure and ground state.", "r²SCAN puts the magnetic metals Cr, Fe and Co too low in energy beside many of their compounds, so one that has been made can seem unstable, most of all where that element is among its competing phases.", "r²SCAN can give a metal moments that are too large, or that the real one lacks, and can choose the wrong order."], "structure": {"cell": {"a": 4.181, "c": 5.925}, "sites": [["V", "4i", 0, 0.5, 0.2438], ["Cr", "1a", 0, 0, 0], ["Cr", "1b", 0, 0, 0.5], ["Cr", "1c", 0.5, 0.5, 0], ["Ir", "1d", 0.5, 0.5, 0.5]], "relaxed_in": "r²SCAN", "starting_structure": "a calculated one from the Alexandria database"}, "values": {"filled_shells": {"V 3d": {"electrons_per_atom": 3.9, "centre_eV": -1.97, "lower_mark_eV": -4.3, "upper_mark_eV": -0.6}, "Cr 3d": {"electrons_per_atom": 5.2, "centre_eV": -1.84, "lower_mark_eV": -3.7, "upper_mark_eV": -0.7}, "Ir 5d": {"electrons_per_atom": 7.8, "centre_eV": -4.23, "lower_mark_eV": -5.1, "upper_mark_eV": -2.2}}, "states_at_the_fermi_level_per_eV_per_atom": 0.33, "mean_states_per_eV_per_atom_in_ranges_from_the_fermi_level": {"−1.5 to 0 eV": 1.23, "−0.3 to 0 eV": 0.4, "0 to 0.3 eV": 0.4, "0 to 1.5 eV": 0.83}, "shares_at_the_fermi_level_percent": {"V 3d": 56, "Cr 3d": 20, "Ir 5d": 4, "the rest": 19}, "states_at_the_fermi_level_per_eV_per_atom_of_its_element": {"V 3d": 0.37, "Cr 3d": 0.18, "Ir 5d": 0.11}}, "ground_state": {"method": "r²SCAN", "program": "our DFT code", "energy_above_hull_meV_per_atom": 42, "magnetic_order": "ferrimagnetic"}, "notes_on_the_results": {"notes": ["Within 1.5 eV of the Fermi level the density of states, per eV and atom and averaged over about 0.1 eV, is highest (2.07) at the upper end of that range. Within 1.5 eV of the Fermi level it is lowest (0.33) at +0.05 eV."]}, "run_times": {"this_property": ["Our DFT code, r²SCAN single point with density of states (8 atoms, 486 k-points, 2,816-point k-mesh for the density of states, spin-polarised): 42 s on 16 vCPUs (Intel Xeon)."]}}